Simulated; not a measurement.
{"formula": "CuCdPdO4", "space_group": "Imma", "property": "a calculation that gave no result", "of": {"calculation": "magnetocrystalline anisotropy", "settings": {"functional": "r2SCAN", "self-consistent": false}}, "method": {"name": "magnetocrystalline anisotropy, for the crystal as relaxed in r²SCAN+U (U = 3 eV on Cu)", "program": "dft"}, "notes": ["The remaining notes are on the crystal's structure and ground state.", "In our tests on ten oxides and oxychlorides of divalent Cu, the gap in r²SCAN with a U missed measured ones by 0.4 eV on average, and was from 1.0 too narrow to 0.4 too wide.", "r²SCAN+U can choose the wrong magnetic order, or give one to a crystal that really has none.", "Where Cu is beyond divalent, the gap and the moments can be false: r²SCAN with a U gave both to LaCuO₃, whose films are paramagnetic metals (Wang et al., arXiv:2504.07369, 2025)."], "structure": {"cell": {"a": 5.793, "b": 6.117, "c": 9.525}, "sites": [["Cu", "4c", 0.25, 0.25, 0.25], ["Cd", "4e", 0, 0.25, 0.6584], ["Pd", "4a", 0, 0, 0], ["O", "8h", 0, 0.0377, 0.2099], ["O", "8i", 0.2242, 0.25, 0.9962]], "relaxed_in": "r²SCAN+U (U = 3 eV on Cu)", "starting_structure": "a calculated one from the Alexandria database"}, "ground_state": {"method": "r²SCAN+U", "program": "dft", "energy_above_hull_meV_per_atom": 14, "magnetic_order": "antiferromagnetic"}, "notes_on_the_results": {"notes": ["The anisotropy is not settled, since spin–orbit coupling cants the spins or mixes the levels too strongly for second variation to hold. Second variation gives K = 343.34 MJ/m³, which isn't given as a value. Spin–orbit coupling is added to the collinear state by second variation. In r²SCAN the spin moments within atomic spheres are Cu ±0.65; O1 ±0.15 and 0.00 μB. This calculation leaves out the U, so its moments and gap differ from the ground state's. Without spin–orbit coupling, and on a rough k-mesh, the gap is about 0.7 eV. The finest k-mesh has 504 points, with 185 empty bands and a smearing of 0.05 eV."]}, "run_times": {"this_calculation": ["r²SCAN single point with force-theorem magnetic anisotropy, 2 runs (28 atoms, 63 k-points, spin-polarised): 91 s and 7.5 min (504-point k-mesh for the non-self-consistent bands) on 16 vCPUs (AMD EPYC).", "pymatgen, Ewald sums of magnetic dipoles: 1 s on 4 vCPUs (AMD EPYC).", "Together these used 2.4 vCPU-hours."]}}